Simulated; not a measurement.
{"formula": "Y(SeH)Se", "space_group": "Pmn2_1", "property": "orbital make-up of the electronic states", "method": {"name": "r²SCAN+rVV10, with Löwdin's projections of the states", "program": "our DFT code", "known_error": "In our tests on 61 crystals, our DFT code and VASP agreed within 0.05 eV on a centre and 1 point on a share nine times in ten, but another choice of orbitals often changes a share by 10 to 60% of itself, and typically moves a centre by 0.1 eV, or by 0.3 for an early metal's d and 0.7 for a metal's p."}, "notes": ["Our DFT code projects the states on free atoms' orbitals, made orthogonal by Löwdin's method, and our own script averages over energy, so counts and shares are approximate.", "A shell's centre is the mean energy of the middle 80% of its filled states, over all its element's atoms, and its marks are the means around their 10% and 90% points. Its count includes its share of the bonds, so a formally empty shell has one too.", "Energies are from the valence-band top, and states are counted down to −12 eV, or −17 for Y 4d and Se 4p. A shell may have gaps between its marks, so its centre is a mean and needn't be a level. Weight in a distant band can pull a mark far out, and the centre too.", "The shares of the highest filled and the lowest empty state are means over any states that are degenerate with them. Those within 0.3 eV can differ, since a flatter band nearby can outweigh that state.", "The rest of the states lies in shells that aren't named, such as most elements' outer s, or in no orbital, as between the atoms. Most metals' empty p shells aren't projected on, so their neighbours' counts and shares take in part of that weight.", "The d shell of Y is wide enough to take in part of the neighbours' states, so its weight in the filled states can be too high.", "These states are calculated without spin–orbit coupling, which would split Se 4p.", "The remaining notes are on the crystal's structure and ground state.", "The gap in r²SCAN+rVV10 is typically 20 to 30% too narrow, by our tests."], "values": {"filled_shells": {"Y 4d": {"electrons_per_atom": 1.7, "centre_eV": null, "lower_mark_eV": null, "upper_mark_eV": -1.2}, "H 1s": {"electrons_per_atom": 0.6, "centre_eV": -4.44, "lower_mark_eV": -4.8, "upper_mark_eV": -3.4}, "Se 4p": {"electrons_per_atom": 4.6, "centre_eV": -1.98, "lower_mark_eV": -4.1, "upper_mark_eV": -0.7}}, "shares_within_0.3_eV_of_the_valence_band_top_percent": {"Se 4p": 96, "Y 4d": 3, "the rest": 2}, "shares_within_0.3_eV_of_the_conduction_band_bottom_percent": {"Y 4d": 84, "Se 4p": 7, "H 1s": 3, "the rest": 6}, "shares_of_the_highest_filled_state_percent": {"Se 4p": 98, "Y 4d": 1, "the rest": 1}, "shares_of_the_lowest_empty_state_percent": {"Y 4d": 85, "Se 4p": 7, "H 1s": 3, "the rest": 5}}, "structure": {"cell": {"a": 4.153, "b": 8.252, "c": 5.63}, "sites": [["Y", "2a", 0, 0.1354, 0], ["H", "2a", 0, 0.5905, 0.2795], ["Se", "2a", 0, 0.11, 0.5013], ["Se", "2a", 0, 0.6247, 0.5362]], "relaxed_in": "r²SCAN+rVV10", "starting_structure": "a calculated one from the Alexandria database"}, "ground_state": {"method": "r²SCAN+rVV10", "program": "our DFT code", "energy_above_hull_meV_per_atom": 37, "magnetic_order": "none"}, "notes_on_the_results": {"notes": ["Part of Y 4d lies far down, among the s bands, which pull its lower mark down to −10.8 eV, and can pull its centre too, which comes out at −2.91 eV, so neither is given as a value."]}, "run_times": {"this_property": ["Our DFT code, r²SCAN+rVV10 single point with density of states (8 atoms, 90 k-points, 980-point k-mesh for the density of states): 28 s on 16 vCPUs (Intel Xeon)."]}}